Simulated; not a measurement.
{"formula": "Cu2HgO4", "space_group": "I4_1/a", "property": "point defect", "of": {"defect": "F on O's site"}, "method": {"name": "r²SCAN supercell at one k-point, searched from several starting structures in PBEsol, relaxed in VASP, given its energies by single points in our DFT code, corrected for its size, and set against HSE06's band edges", "program": "VASP 6.6.1 for the supercells' structures, with our DFT code for their energies, our DFT code for the band edges and the permittivity, and pydefect 0.10.1 for the correction", "known_error": "Twenty donors' levels were 0.15 eV from measured ones on average, but the seven deeper than 0.1 eV were 0.4 off and the worst 1.4; formation energies were 0.5 eV off for Schottky and Frenkel pairs, nearly all in halides, and a like calculation of neutral oxygen vacancies was 0.8 eV off. All those tests but the oxygen vacancies' had VASP's energies for the supercells, and not our DFT code's. The cells weren't relaxed again in our DFT code, which would usually change the energies only slightly. A capture's relaxation and emission peak are more sensitive to that."}, "notes": ["Charges from +1 to −1 were calculated, in a supercell of 84 atoms whose images lie 10.2 Å apart. There, at one mean-value k-point, away from Γ, VASP relaxed nine defect structures with PBEsol, and then, with r²SCAN, the best at each charge that the defect held. A relaxation stops, often at its first step in the second functional, once it is predicted to gain under 4 meV more in the first or 8 meV in the second, and that gain is counted. One that runs out of steps may have up to 50 meV left. The size correction (after Kumagai and Oba) uses a static permittivity of 14.0 to 18.8 by axis, from our DFT code's perturbation theory with r²SCAN. That functional gives this crystal a direct gap of only 0.51 eV, so the permittivity is a rough one, from a coarse k-mesh that avoids the points of high symmetry."], "caution": "Some of these results are doubtful; see the notes after them.", "values": {"host_band_gap_eV": 1.61, "stable_charges": [1, 0], "further_charges_may_be_stable": true, "transition_levels": [{"charges": "+1/0", "above_valence_band_eV": 1.26, "below_conduction_band_eV": 0.35}], "formation_energy_with_fermi_level_at_valence_band_top_eV": {"+1": -0.54, "0": 0.72, "-1": 2.85}, "formation_energy_with_fermi_level_in_mid_gap_eV": 0.26, "growth_for_these_energies": {"chemical_potentials_from_elements_at_0_K_eV": {"F": -2.09, "O": -0.03}, "in_equilibrium_with": ["solid Cu₃O₄ (structure by analogy)", "solid HgO from the Materials Project", "solid Hg₂OF₂ from our own calculations"]}, "unpaired_electrons": {"+1": 0, "0": 1}, "capture_of_a_carrier": {"charge_before": 0, "captures": "hole", "zero_phonon_line_eV": 1.26, "relaxation_energy_eV": 0.09, "mean_phonon_energy_meV": null, "huang_rhys_factor": null, "classical_barrier_to_nonradiative_capture_eV": null, "emission_peak_if_radiative_eV": 1.17, "emission_width_at_300_K_eV": 0.16}}, "structure": {"origin_choice": 2, "cell": {"a": 5.762, "c": 9.348}, "sites": [["Cu", "8c", 0, 0, 0], ["Hg", "4b", 0, 0.25, 0.625], ["O", "16f", 0.1367, 0.0211, 0.824]], "relaxed_in": "r²SCAN", "starting_structure": "a calculated one, made by putting other elements into a structure from the Materials Project or the Crystallography Open Database and relaxing it with the learned potential PET-OMat"}, "ground_state": {"method": "r²SCAN", "program": "our DFT code", "energy_above_hull_meV_per_atom": 0, "magnetic_order": "none"}, "notes_on_the_results": {"notes": ["Aligned by the mean electrostatic potential, HSE06's valence-band top lies 0.87 eV below r²SCAN's, and its conduction-band bottom 0.34 eV above r²SCAN's, whose gap is 0.39 eV with the supercell's settings. These values leave out spin–orbit coupling, which narrows the ground state's gap by 0.02 eV. Unless it is said below, a deep level stays put while those edges move, so its depth changes by that edge's shift.", "The formation energies and levels are from single points in our DFT code with r²SCAN, at the same k-point, on the structures that VASP relaxed: the perfect cell's and the defect's at charges of +1, 0 and −1, and also as the trapped electron distorts it. The elements' energies are our DFT code's too, as the chemical potentials are. The structures, the spins, the orbitals that decide which states count and the relaxation that follows a capture are VASP's. So are r²SCAN's own gap and band edges above.", "At a charge of +1, it has 2 Cu at 1.89 Å, where O had 2 Cu at 1.83 Å. At a charge of 0, with one unpaired electron and 44% of the atoms' spin on two Cu, it has 2 Cu at 1.90 Å, where O had 2 Cu at 1.83 Å.", "By these energies the crystal can't form from O₂ at 1000 K and 1 bar (−1.10 eV for O), so the growth that needs the least of that gas is taken, whether or not it is the best.", "At a charge of 0 the defect can capture a hole from the valence-band top, which frees 1.26 eV. The atoms then move, by 0.9 amu^½ Å in mass-weighted distance, and give 0.09 eV to phonons, so the emission peaks at 1.17 eV. Of that relaxation, 0.05 eV is the correction for the cell's size, mostly for the ions' polarisation beyond it. The motion and its forces are only those within the cell. They relax too little within the cell for the phonons' energy to be told from noise, but by a classical estimate the band is 0.16 eV wide at half its height at 300 K. As it came, that energy is 55 meV, for a Huang–Rhys factor of 1.6, which is only for information. The two states' parabolas cross 4.0 eV up, which is the classical barrier to capture without light. Any error in HSE06's gap passes into these energies. With so little relaxation the barrier can't be told from noise either. In our tests in GaN, this method's emission peaks were 0.15 to 0.9 eV too low.", "At a charge of −1 the extra electrons spread widely from each of the search's usual starting structures that settled in PBEsol, whose conduction band lies too low. So three distorted starting structures were relaxed again at a k-point where that band lies 0.17 eV higher. None gave a settled structure with those electrons localised in the gap. A DX centre isn't ruled out.", "With the Fermi level less than 0.54 eV above the valence-band top its energy is below zero, so it would form until it had pushed the Fermi level back.", "At a charge of −1, where it isn't stable, the last carriers may be the band's own, which only so small a cell holds near the defect. Only the nearest neighbours are listed, so longer bonds may be left out.", "The remaining notes are on the crystal's structure and ground state.", "Learned potentials relaxed some other structures of this formula and put them higher, and DFT didn't calculate them, so one may still be lower.", "In r²SCAN, a gap as narrow as this crystal's is often half the real one, or less."]}, "run_times": {"this_property": ["Our DFT code, r²SCAN single point (14 atoms, 4×4×4 k-mesh): 6 s on 4 vCPUs (Intel Xeon).", "Our DFT code, HSE06 single point with band energies (14 atoms, 5×5×5 k-mesh, bands at 1 k-point): 1.8 min on 16 vCPUs (Intel Xeon).", "Our DFT code, r²SCAN single point with band energies (14 atoms, 5×5×5 k-mesh, bands at 4 k-points): 6 s on 4 vCPUs (Intel Xeon).", "Our DFT code, r²SCAN DFPT permittivity and Born charges with their ground state (14 atoms, 4×4×4 k-mesh): 4.7 min on 16 vCPUs (Intel Xeon).", "Our DFT code, r²SCAN DFPT Γ-point phonons with their ground state (14 atoms, 4×4×4 k-mesh): 16 min on 16 vCPUs (Intel Xeon).", "pydefect, finite-size charge corrections, 15 runs: 2 to 3 s each on 4 vCPUs, summing to 36 s.", "Our DFT code, r²SCAN single point, 5 runs (84 atoms, 1 k-point): from 36 s to 69 s (both of those: charged cell) on 4 vCPUs (Intel Xeon), summing to 4.9 min.", "Our DFT code, r²SCAN single point with band energies (14 atoms, 5×5×5 k-mesh, bands at 16 k-points): 15 s on 4 vCPUs (Intel Xeon).", "Its runs, timed or not, include those on the perfect crystal, and any on an element, but not those behind its hull of competing phases."]}}